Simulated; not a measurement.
{"material": "amorphous SiO₂/largely crystalline HfO₂ with an oxide layer of 50% Be and 50% V", "family": "dipole layers between amorphous silica and largely crystalline hafnia", "design": {"dopant": "V", "codopant": "Be", "share": 50}, "added_cations_1e14_per_cm2": {"Be": 3.63, "V": 3.63}, "method": "Learned potentials made this structure. NEP89 quenched the two films, and PET-MAD relaxed them, and then, with every mass set to 25 u, melted the middle of the stack at 5000 K, held it at 3200 K for 4.5 ps, cooled it to 1400 K in 9 ps and then to 100 K, and relaxed it. r²SCAN at 500 eV (PAW, Γ point, dipole correction) then relaxed it for up to 12 steps, towards 0.12 eV/Å. Atoms tagged 0 stayed where the potentials put them, and those tagged 2 moved as one body. The undoped stacks' and crystalline oxides' values were calculated beforehand in the DFT code, with the same PAW files. A threshold shift is the vacuum step of a blank, which is the same stack with a layer of HfO₂, less this stack's.", "check_against_measurements": "This method missed its check: for six elements, differences between mean shifts were 0.32 V off, where 0.25 was allowed and predicting no change gives 0.44. That supports a large change's direction, and not its size. The other quantities are unchecked. No measured shift was compared for Be. No measured shift was compared for V.", "limits": "There is no silicon channel, gate metal or fixed charge, and the layer was put at the interface by hand. The potentials have no explicit long-range electrostatics. PET-MAD's energies favour large dipoles more than r²SCAN's do, so it probably exaggerates differences between layers. The slab's free faces can set its gap. The melt's height is fixed by an assumed volume for each oxide, which the added thickness mostly repeats.", "note": "This is one small glass. Its step scatters from glass to glass by 0.6 to 1.2 V, depending on the layer, so only the mean of many is a prediction. A state's shares are as the DFT code divides it among the atoms, and another division would give other shares.", "zero_of_the_shifts": "The blank only adds HfO₂ to HfO₂, which should shift nothing, yet its vacuum step lies 0.26 ± 0.05 V from that of the stack with no layer, for an unknown cause. So the zero of these shifts is unsure by about that much, and those from the blank were mostly more negative than the measured ones.", "threshold_shift_of_all_cells_V": {"mean": 0.004, "standard_error": 0.084, "cells": 123, "mean_from_the_stack_with_no_layer": 0.261}, "r2SCAN": {"vacuum_step_hafnia_less_silica_eV": -0.433, "slab_gap_eV": 1.591, "highest_filled_state_shares": {"Si": 0.0, "O": 0.96, "Hf": 0.04, "V": 0.0, "Be": 0.0}, "lowest_empty_state_shares": {"Si": 0.01, "O": 0.24, "Hf": 0.01, "V": 0.73, "Be": 0.0}, "threshold_shift_V": -1.362, "largest_force_left_eV_per_angstrom": 0.111, "dopants": {"Be": {"effective_coordination_number": 3.24, "oxygen_bond_angstrom": 1.588, "share_of_its_oxygens_on_Si": 0.46, "share_of_its_oxygens_on_Hf": 0.46}, "V": {"effective_coordination_number": 3.73, "oxygen_bond_angstrom": 1.722, "share_of_its_oxygens_on_Si": 0.25, "share_of_its_oxygens_on_Hf": 0.44}}, "Si_O_Si_bridges": 41, "oxygens_on_one_Si": 13, "O_O_bonds": 0}, "structure_from_the_learned_potentials": {"cell_angstrom": [10.5, 10.5, 29.0], "elements": "Si O O Si O O Si O O O O O O O O O O O Si Si O Si O O O O Si Si O O Si O O Si Si O Si O Si Si O O O O Si Si O O O O O O O Si Si O O O Si Si Si O O Si O O O Si O O O Si O O O O Hf O O O O Hf O O O O Hf O O O O O O Hf O Hf O O Hf O O O O Hf Hf Hf Hf Hf O Hf Hf Hf Hf O Hf Hf Hf O Hf O O O O Hf O Hf O O O O O O O O O O Hf O O Hf O Hf O O O O O V O V V O O Be O O O Be O O Be O V O Be O", "tags": "0010011010001101100100001001101110110010011110000110110111001001011101011112112111121122221212222122122211212111212211221112211122121222112221121111111111111111111111", "positions_angstrom": [[9.808, 4.388, 6.183], [6.827, 3.411, 7.977], [9.36, 7.21, 12.45], [0.954, 9.727, 6.63], [6.502, 7.398, 5.634], [6.336, 4.658, 10.298], [2.93, 4.47, 9.411], [2.878, 5.903, 8.539], [8.695, 7.627, 9.95], [0.759, 0.532, 5.645], [5.803, 4.938, 6.186], [9.678, 7.114, 7.638], [5.259, 5.445, 12.548], [4.725, 0.939, 11.642], [9.866, 4.404, 7.798], [3.653, 8.03, 10.032], [10.206, 1.304, 11.979], [4.779, 7.23, 7.472], [6.358, 0.833, 6.618], [9.065, 1.534, 10.873], [8.28, 4.0, 5.789], [10.03, 7.358, 6.075], [0.396, 3.266, 5.69], [7.738, 0.859, 7.517], [6.202, 3.043, 12.341], [0.888, 8.255, 5.949], [6.811, 3.658, 6.38], [9.967, 7.065, 10.891], [2.601, 10.055, 11.824], [4.859, 0.7, 7.334], [10.296, 4.184, 9.373], [2.671, 5.467, 13.444], [2.659, 3.99, 16.41], [3.263, 0.778, 7.769], [5.846, 3.514, 9.233], [3.305, 4.823, 10.933], [3.914, 7.117, 8.815], [10.159, 9.804, 7.652], [6.13, 1.728, 11.428], [6.037, 6.415, 6.83], [4.265, 3.652, 8.796], [0.219, 3.814, 12.495], [6.025, 2.058, 9.855], [1.43, 3.863, 9.289], [3.75, 4.757, 12.516], [0.844, 1.93, 6.495], [7.196, 6.24, 7.988], [6.655, 10.052, 5.637], [10.175, 5.834, 5.508], [2.145, 2.075, 11.4], [10.086, 5.524, 10.285], [2.39, 1.992, 7.058], [0.915, 7.758, 10.88], [3.202, 0.89, 11.03], [7.415, 8.677, 6.032], [10.121, 5.374, 14.866], [9.398, 2.987, 10.111], [3.208, 0.788, 9.406], [9.21, 0.554, 8.164], [8.287, 7.394, 8.407], [0.903, 2.274, 12.468], [6.299, 2.237, 5.774], [8.869, 8.301, 5.387], [2.906, 9.566, 13.435], [10.222, 1.77, 7.695], [7.975, 4.942, 12.511], [7.642, 1.168, 11.596], [6.493, 4.576, 11.951], [7.6, 8.695, 7.674], [9.146, 0.395, 9.737], [2.43, 9.941, 7.298], [8.759, 7.917, 13.804], [1.872, 6.912, 15.358], [8.279, 0.583, 17.678], [7.731, 5.645, 18.151], [6.221, 9.045, 23.601], [2.926, 2.857, 14.865], [0.209, 5.785, 17.544], [2.723, 9.048, 23.603], [9.846, 2.58, 19.325], [9.602, 0.094, 19.916], [9.628, 9.442, 18.169], [9.937, 7.905, 14.964], [4.468, 6.642, 21.599], [2.892, 7.992, 12.898], [0.751, 0.246, 17.871], [4.466, 2.645, 23.175], [9.719, 6.606, 23.56], [0.969, 9.367, 21.79], [2.719, 3.793, 23.613], [4.188, 10.257, 14.131], [6.217, 1.352, 23.546], [7.345, 3.304, 18.955], [2.72, 10.482, 22.07], [0.962, 1.397, 21.59], [6.221, 10.483, 22.073], [4.465, 1.392, 21.59], [2.815, 1.138, 16.109], [9.721, 10.486, 22.076], [9.721, 9.05, 23.608], [9.922, 5.322, 19.964], [4.47, 9.365, 21.784], [7.97, 1.396, 21.594], [4.471, 7.899, 23.18], [1.072, 1.442, 19.483], [7.929, 1.482, 19.508], [0.967, 2.644, 23.18], [3.88, 3.081, 17.677], [6.214, 3.793, 23.603], [0.972, 6.704, 19.374], [7.583, 7.166, 19.462], [9.26, 4.284, 18.341], [7.972, 7.899, 23.181], [6.252, 5.636, 20.051], [6.218, 5.233, 22.079], [2.718, 5.234, 22.086], [4.276, 6.418, 19.449], [2.777, 7.726, 19.06], [0.97, 7.901, 23.185], [9.718, 1.354, 23.551], [2.561, 5.426, 19.971], [7.934, 8.265, 17.577], [3.786, 3.285, 13.13], [9.72, 5.236, 22.086], [7.973, 6.645, 21.598], [1.964, 9.827, 16.492], [9.629, 7.91, 19.497], [6.346, 0.179, 19.932], [7.97, 4.119, 21.793], [7.974, 9.368, 21.788], [2.768, 0.061, 19.92], [2.72, 6.606, 23.556], [8.838, 3.069, 14.185], [2.715, 1.351, 23.541], [0.969, 4.12, 21.798], [6.223, 6.603, 23.551], [4.89, 0.547, 15.942], [4.89, 4.679, 18.333], [4.465, 4.116, 21.788], [7.968, 2.647, 23.18], [9.717, 3.796, 23.612], [4.516, 9.969, 19.103], [2.392, 2.687, 18.91], [0.966, 6.647, 21.602], [0.566, 8.31, 17.201], [9.762, 0.636, 15.538], [4.897, 1.158, 17.977], [6.866, 7.784, 16.162], [3.848, 9.507, 17.152], [0.325, 6.687, 15.894], [9.388, 4.385, 13.508], [5.66, 8.075, 19.329], [7.601, 7.066, 14.694], [2.487, 6.853, 13.87], [8.155, 9.377, 13.621], [9.081, 3.06, 16.712], [1.731, 9.611, 14.539], [2.353, 8.213, 11.27], [1.369, 2.001, 13.955], [6.296, 9.331, 15.61], [7.292, 10.114, 14.596], [7.06, 1.046, 15.205], [8.567, 1.523, 16.102], [4.791, 2.553, 15.772], [6.47, 4.64, 18.787], [5.612, 6.961, 16.672]]}, "structure_after_r2SCAN": {"cell_angstrom": [10.5, 10.5, 29.0], "elements": "Si O O Si O O Si O O O O O O O O O O O Si Si O Si O O O O Si Si O O Si O O Si Si O Si O Si Si O O O O Si Si O O O O O O O Si Si O O O Si Si Si O O Si O O O Si O O O Si O O O O Hf O O O O Hf O O O O Hf O O O O O O Hf O Hf O O Hf O O O O Hf Hf Hf Hf Hf O Hf Hf Hf Hf O Hf Hf Hf O Hf O O O O Hf O Hf O O O O O O O O O O Hf O O Hf O Hf O O O O O V O V V O O Be O O O Be O O Be O V O Be O", "tags": "0010011010001101100100001001101110110010011110000110110111001001011101011112112111121122221212222122122211212111212211221112211122121222112221121111111111111111111111", "positions_angstrom": [[9.808, 4.388, 6.183], [6.827, 3.411, 7.977], [9.556, 7.077, 12.393], [0.954, 9.727, 6.63], [6.502, 7.398, 5.634], [6.317, 4.655, 10.266], [2.923, 4.46, 9.383], [2.878, 5.903, 8.539], [8.714, 7.588, 9.946], [0.759, 0.532, 5.645], [5.803, 4.938, 6.186], [9.678, 7.114, 7.638], [5.275, 5.39, 12.529], [4.75, 0.886, 11.615], [9.866, 4.404, 7.798], [3.672, 8.044, 10.018], [10.204, 1.239, 11.93], [4.779, 7.23, 7.472], [6.358, 0.833, 6.618], [9.054, 1.483, 10.85], [8.28, 4.0, 5.789], [10.03, 7.358, 6.075], [0.396, 3.266, 5.69], [7.738, 0.859, 7.517], [6.28, 3.019, 12.311], [0.888, 8.255, 5.949], [6.811, 3.658, 6.38], [10.035, 7.014, 10.804], [2.63, 9.957, 11.709], [4.859, 0.7, 7.334], [10.307, 4.128, 9.35], [2.709, 5.306, 13.428], [2.723, 3.826, 16.224], [3.263, 0.778, 7.769], [5.84, 3.504, 9.223], [3.299, 4.86, 10.887], [3.914, 7.117, 8.815], [10.159, 9.804, 7.652], [6.141, 1.698, 11.413], [6.037, 6.415, 6.83], [4.265, 3.652, 8.796], [0.298, 3.763, 12.315], [6.022, 2.053, 9.847], [1.443, 3.814, 9.25], [3.782, 4.677, 12.444], [0.844, 1.93, 6.495], [7.196, 6.24, 7.988], [6.655, 10.052, 5.637], [10.175, 5.834, 5.508], [2.141, 1.977, 11.308], [10.115, 5.473, 10.233], [2.39, 1.992, 7.058], [0.964, 7.722, 10.696], [3.234, 0.822, 10.994], [7.415, 8.677, 6.032], [10.188, 5.31, 14.639], [9.386, 2.934, 10.073], [3.258, 0.753, 9.38], [9.21, 0.554, 8.164], [8.287, 7.394, 8.407], [0.914, 2.205, 12.375], [6.299, 2.237, 5.774], [8.869, 8.301, 5.387], [2.926, 9.404, 13.276], [10.222, 1.77, 7.695], [8.022, 4.957, 12.35], [7.637, 1.104, 11.565], [6.516, 4.558, 11.907], [7.6, 8.695, 7.674], [9.13, 0.341, 9.723], [2.43, 9.941, 7.298], [8.841, 7.783, 13.683], [1.948, 6.854, 15.208], [8.32, 0.403, 17.313], [7.764, 5.461, 17.777], [6.234, 8.864, 23.236], [2.997, 2.724, 14.685], [0.282, 5.583, 17.253], [2.736, 8.867, 23.238], [9.844, 2.384, 18.997], [9.606, -0.1, 19.558], [9.639, 9.248, 17.858], [9.91, 7.836, 14.948], [4.481, 6.461, 21.233], [2.9, 7.837, 12.735], [0.738, 0.073, 17.507], [4.479, 2.463, 22.81], [9.732, 6.425, 23.194], [0.983, 9.186, 21.424], [2.732, 3.612, 23.247], [4.223, 10.057, 13.95], [6.23, 1.17, 23.18], [7.362, 3.112, 18.582], [2.733, 10.301, 21.704], [0.975, 1.216, 21.224], [6.235, 10.302, 21.707], [4.478, 1.211, 21.224], [2.891, 0.958, 15.904], [9.734, 10.305, 21.71], [9.734, 8.869, 23.242], [9.919, 5.168, 19.607], [4.484, 9.184, 21.418], [7.983, 1.214, 21.228], [4.484, 7.717, 22.814], [1.083, 1.253, 19.137], [7.938, 1.292, 19.152], [0.98, 2.463, 22.814], [3.942, 2.867, 17.461], [6.227, 3.612, 23.237], [1.026, 6.598, 19.045], [7.633, 6.952, 19.134], [9.276, 4.087, 18.031], [7.985, 7.718, 22.815], [6.294, 5.43, 19.695], [6.231, 5.052, 21.713], [2.731, 5.053, 21.72], [4.326, 6.233, 19.098], [2.872, 7.616, 18.792], [0.983, 7.72, 22.819], [9.731, 1.173, 23.185], [2.583, 5.273, 19.586], [7.934, 8.094, 17.29], [3.829, 3.16, 12.917], [9.733, 5.055, 21.721], [7.986, 6.464, 21.232], [2.059, 9.64, 16.287], [9.634, 7.738, 19.198], [6.376, -0.026, 19.59], [7.983, 3.938, 21.427], [7.987, 9.186, 21.422], [2.752, -0.126, 19.558], [2.733, 6.424, 23.19], [8.869, 3.025, 13.916], [2.729, 1.17, 23.175], [0.982, 3.939, 21.432], [6.236, 6.422, 23.185], [4.98, 0.371, 15.72], [4.946, 4.489, 17.996], [4.478, 3.935, 21.422], [7.981, 2.466, 22.814], [9.73, 3.614, 23.246], [4.538, 9.724, 18.841], [2.406, 2.51, 18.645], [0.979, 6.466, 21.236], [0.688, 8.061, 17.107], [9.784, 0.484, 15.151], [4.946, 0.956, 17.726], [6.878, 7.585, 15.896], [3.946, 9.301, 16.881], [0.397, 6.558, 15.733], [9.448, 4.355, 13.29], [5.715, 7.871, 19.022], [7.646, 6.88, 14.444], [2.522, 6.722, 13.743], [8.222, 9.213, 13.388], [9.187, 2.875, 16.375], [1.735, 9.469, 14.351], [2.388, 8.137, 11.136], [1.366, 1.934, 13.857], [6.357, 9.146, 15.335], [7.323, 9.946, 14.328], [7.086, 0.888, 14.885], [8.617, 1.365, 15.76], [4.848, 2.375, 15.534], [6.516, 4.465, 18.415], [5.601, 6.773, 16.376]]}, "run_times": ["melt and quench of 2 cells with the learned potential PET-MAD, 64 runs (166 atoms): 1,975 to 5,824 s each on 4 vCPUs (AMD EPYC, Intel Xeon).", "r²SCAN relaxation, 127 runs (166 atoms): 112 to 1,187 s each on 16 vCPUs (AMD EPYC, Intel Xeon).", "HSE06 single point, 4 runs (166 atoms): 580 to 856 s each on 16 vCPUs (AMD EPYC, Intel Xeon)."]}